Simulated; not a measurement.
{"formula": "Y4Sb2Te", "space_group": "I-42d", "property": "orbital make-up of the electronic states", "method": {"name": "r²SCAN+rVV10, with Löwdin's projections of the states", "program": "our DFT code", "known_error": "In our tests on 61 crystals, our DFT code and VASP agreed within 0.05 eV on a centre and 1 point on a share nine times in ten, but another choice of orbitals often changes a share by 10 to 60% of itself, and typically moves a centre by 0.1 eV, or by 0.3 for an early metal's d and 0.7 for a metal's p."}, "notes": ["Our DFT code projects the states on free atoms' orbitals, made orthogonal by Löwdin's method, and our own script averages over energy, so counts and shares are approximate.", "A shell's centre is the mean energy of the middle 80% of its filled states, over all its element's atoms, and its marks are the means around their 10% and 90% points. Its count includes its share of the bonds, so a formally empty shell has one too.", "Energies are from the Fermi level, and states are counted down to −17 eV. A shell may have gaps between its marks, so its centre is a mean and needn't be a level. Weight in a distant band can pull a mark far out, and the centre too.", "Densities of states are of both spins, and are converged to about 5%, except beside narrow peaks and in dips. Those at the Fermi level are averaged over about 0.1 eV, so beside a steep edge they take in its tail.", "The rest of the states lies in shells that aren't named, such as most elements' outer s, or in no orbital, as between the atoms. Most metals' empty p shells aren't projected on, so their neighbours' counts and shares take in part of that weight.", "The d shell of Y is wide enough to take in part of the neighbours' states, so its weight in the filled states and at the Fermi level can be too high.", "These states are calculated without spin–orbit coupling, which would split Sb 5p and Te 5p."], "caution": "The crystal's structure or ground state is in some doubt; see the notes after the results.", "structure": {"cell": {"a": 9.143, "c": 9.162}, "sites": [["Y", "16e", 0.0732, 0.1774, 0.3046], ["Sb", "8d", 0.3726, 0.25, 0.125], ["Te", "4a", 0, 0, 0]], "relaxed_in": "r²SCAN+rVV10", "starting_structure": "a calculated one from the Alexandria database"}, "values": {"filled_shells": {"Y 4d": {"electrons_per_atom": 2.2, "centre_eV": -2.34, "lower_mark_eV": null, "upper_mark_eV": -0.2}, "Sb 5s": {"electrons_per_atom": 1.5, "centre_eV": -9.93, "lower_mark_eV": -10.3, "upper_mark_eV": -9.0}, "Sb 5p": {"electrons_per_atom": 3.8, "centre_eV": -3.09, "lower_mark_eV": -4.6, "upper_mark_eV": -2.1}, "Te 5s": {"electrons_per_atom": 1.6, "centre_eV": -12.71, "lower_mark_eV": -12.8, "upper_mark_eV": -12.0}, "Te 5p": {"electrons_per_atom": 4.4, "centre_eV": -4.49, "lower_mark_eV": -5.3, "upper_mark_eV": -2.8}}, "states_at_the_fermi_level_per_eV_per_atom": 0.71, "mean_states_per_eV_per_atom_in_ranges_from_the_fermi_level": {"−1.5 to 0 eV": 0.38, "−0.3 to 0 eV": 0.99, "0 to 0.3 eV": 0.61, "0 to 1.5 eV": 0.68}, "shares_at_the_fermi_level_percent": {"Y 4d": 85, "Sb 5p": 4, "Te 5p": 2, "the rest": 9}, "states_at_the_fermi_level_per_eV_per_atom_of_its_element": {"Y 4d": 1.05, "Sb 5s": 0.006, "Sb 5p": 0.11, "Te 5s": 0.006, "Te 5p": 0.076}}, "ground_state": {"method": "r²SCAN+rVV10", "program": "our DFT code", "energy_above_hull_meV_per_atom": 69, "magnetic_order": "ferromagnetic"}, "notes_on_the_results": {"notes": ["Part of Y 4d lies far down, among the s bands, which pull its lower mark down to −7.2 eV, so that isn't given as a value.", "Within 1.5 eV of the Fermi level the density of states, per eV and atom and averaged over about 0.1 eV, is highest (1.08) at −0.15 eV. Unaveraged, it is under 0.002, as in a gap or a very light band, from about −1.37 to −0.82 eV.", "The remaining notes are on the crystal's structure and ground state.", "DFT often gives a metal weak moments that the real one lacks, so this one's may not be real."]}, "run_times": {"this_property": ["Our DFT code, r²SCAN+rVV10 single point with density of states (14 atoms, 6×6×6 k-mesh, 10×10×10 k-mesh for the density of states, spin-polarised): 5.1 min on 16 vCPUs (Intel Xeon)."]}}